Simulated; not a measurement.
{"film": "amorphous In–Ga–Zn oxide (In:Ga:Zn = 5:1:6)", "defect": "one N in place of an O", "series": "N atoms in place of O in amorphous In–Ga–Zn oxide (In:Ga:Zn = 5:1:6), from site to site", "method": "Plane-wave PAW DFT in our DFT code, at the one k-point (¼, ¼, ¼) and at the film's own fixed lattice. r²SCAN found the structures, with the middle of a smooth cutoff at 330 eV in the searches and then at 540 eV. HSE06, DD-PBE0 and HISS are single points at those structures, at 510 eV. DD-PBE0 has 1/ε∞ = 0.256 of exact exchange, by the film's calculated ε∞, and HISS is a double range-separated hybrid. An even number of electrons was relaxed without spin, and then tested for a lower magnetic state in r²SCAN, but not in the hybrids. \"HSE06, relaxed\" is no single point, but has each structure converged again in HSE06. At each charge DFT relaxed starting structures about the site. Where a first round of those gave a form of the wanted sort, with an even number of electrons, a learned potential proposed more. The lowest form of that sort was taken, which needn't be the lowest in the cell. Where hops were searched, it then settled, step by step, into any lower minimum that it reaches with its charge kept, either over less than 0.2 eV or, if that minimum is no hop away, by a way no higher than its lowest hop. The film wasn't annealed about it. At −1 it's the ion N³⁻ at the chosen O's site, or within 2.5 Å of it. At 0 that N has one hole, and at +1 it's bonded to a neighbouring O, wherever the two then lie. A lone N with two holes, or one that is bonded to several O, wasn't searched. A single hole counts as trapped if two atoms have at least 0.45 of its spin in r²SCAN, by Hirshfeld's moments. r²SCAN tends to spread a hole, and to distort the film too little about it. It may find none where a hybrid would, and the hybrids' single points may bind one too weakly. That, or a missed form, would make the correlation energy U too low. A formation energy has the Fermi level at the same method's conduction edge, counts N from ½N₂ and O from ½O₂ at rest, and has Kumagai and Oba's correction for a charge's images. A level (q/q′) is the Fermi level at which those charges' lowest forms tie. Unless they say otherwise, levels are counted from the same method's conduction edge in the perfect cell, with its atoms at rest, so a positive one is in the band. The valence edge is that cell's highest filled level, and a level under it means that the holes would rather be in the band. Two charges' forms may lie at different places, and what is calculated from both then includes the energy of that move. The edges are from a 2×2×2 mesh through Γ. Electrons that spread over more than a quarter of the atoms are the band's, and give no value. Atoms' charges and spins, lengths and harmonic wavenumbers are r²SCAN's, the last with all but the defect's own atoms held. A free energy adds the ideal gases, those atoms' modes and an O₂'s spin states, less the chosen O's three modes for each O of the film that those atoms include or replace, and no other change in the film's vibrations or edges. To see whether the glass itself had relaxed, each of r²SCAN's forms was undone and relaxed, which can miss a gain. A form one hop away wasn't, and may include one. It's the end of a hop that was recorded, and others may end lower. In, Ga and Zn count as bonded to O, F or N within 2.65, 2.35 and 2.5 Å, and to Cl within 0.35 more. Two anions are bonded within 2.1 Å, or 2.3 with Cl. A metal's count of O leaves out an added O₂. Its bond to O is broken or made if it passes that length by 0.15 Å on both sides. Coordinates are in Å from the middle of the defect's anions, or from the O that has most of a lone hole, as are a form's distances to the chosen site and to other forms. The film's change leaves out any atom that is added or taken out, with its bonds.", "film's_making": "The film is modelled by 7 cubic, periodic and stoichiometric cells of 162 atoms, with no surface and no hydrogen of their own. A learned potential cooled each from a melt, at 10 K/ps from 1,900 to 700 K, at no pressure. 1 more of this film's cells was dropped for beginning to crystallise. r²SCAN relaxed the cells to zero pressure, though a cube keeps a shear stress of about 1 GPa, and aged them: it put a vacancy (neutral, and +2) or a proton at each O, or a hydride beside each metal atom, relaxed, undid that and relaxed again, and kept any form that was over 0.04 eV lower with no O–O or metal–metal bond. A wider search can still find lower ones. A sputtered or ALD film isn't made so, and its structure may differ.", "known_errors": "At 30 sites of ten such defects in three compositions, r²SCAN's search was repeated with up to twice the starts and other random shakes. Of their 55 forms, 51 kept their energy within 0.05 eV. The other four differed by 0.3 to 0.5 eV (20 to 35% of r²SCAN's mean gap), two each way, so a search can miss a lower form. In cells four times as large, relaxed again in r²SCAN at the lower cutoff and with no new search, 55 formation energies moved by 0.13 eV, and 39 levels by 0.12 (root mean squares; both about 9% of that gap). Those of charged added O, of two holes and of two trapped electrons moved by up to 0.5. At the same structures, 16 r²SCAN levels differed in VASP by 0.04 eV, and 47 formation energies by 0.08 (root mean squares; 3 and 6% of that gap). From each method's conduction edge, 27 two-electron levels of added O, and of N, F or Cl in an O's place, lay on average 0.60 eV higher in r²SCAN than in the RPA with G₀W₀'s edge, and 0.42 higher in HSE06 (20 and 14% of G₀W₀'s gap). DD-PBE0's and HISS's differed from the RPA's by 2 and 4% of it (root mean squares).", "lab_check": "No energy or level of this defect in an amorphous film was compared with a measurement, so those and their trends with composition are unchecked. In crystals, the enthalpies of making Zn₃N₂, GaN and InN from their metals' oxides and N₂, with O₂ given off, were compared with measured ones, at 298 K and with r²SCAN's harmonic modes. HSE06's were 8% too low (0.39 eV for each N; a root mean square), which misses our bar of 0.2 eV, DD-PBE0's 8%, r²SCAN's 6% and HISS's 3%. HSE06's changes between metals were off by 22% of the measured changes, within our bar of 50%. In crystalline ZnO, the (0/−1) level's depth under the conduction edge was compared with a measured optical threshold. HSE06's was 45% too shallow (0.95 eV), which misses our bar of 0.3 eV, r²SCAN's 72%, DD-PBE0's 30% and HISS's 27%, though a threshold can overstate a level's depth. There HSE06 puts most of the neutral form's hole on N, as is observed. The level's change between oxides is unchecked. HSE06's gap of amorphous InGaZnO₄ is 21% under measured ones, and DD-PBE0's and HISS's are 8 to 9% over.", "cell": {"atoms": "In30 Ga6 Zn36 O90", "side_Å": 12.76, "film's_density_g/cm³": 6.14}, "site": "cell 2, site 109 (InGaZn), an O that was chosen at random, apart from its cell's others, though its defect then led to a lower form of the cell", "that_O_in_the_perfect_film": {"its_metals_(and_how_many_O_each_has)": "Ga at 1.82 Å (4 O), Zn at 1.85 Å (3 O), In at 2.06 Å (6 O)", "Bader_charge_e": -1.29, "electron's_potential_energy_over_the_mean_at_O_eV": -0.07, "atoms_within_3.5_Å_of_it_xyz": "O 0.00 0.00 0.00; Ga -0.98 1.53 -0.09; Zn -1.05 -1.51 0.19; In 2.03 0.38 0.03; O -1.17 -1.56 2.10; O -2.16 1.45 1.25; O 2.04 -1.22 1.66; O 1.66 1.47 -1.88; O -1.60 1.58 -1.84; Zn 0.51 -0.90 2.86; O -0.07 3.13 -0.11; O 2.77 -1.09 -1.31; O 1.93 2.06 1.62; O -0.06 -1.02 -3.16; Zn -1.64 -0.01 -2.96"}, "cell's_gap_eV": {"r²SCAN": 0.89, "HSE06": 1.97, "DD-PBE0": 2.72, "HISS": 2.86, "HSE06, relaxed": 2.06}, "calculated_static_permittivity_in_the_correction": 13.6, "charges": [{"charge": "+1", "starting_structures": "34", "it_is": "N bonded to an O", "bonds": ["O–N at 1.488 Å"], "its_anions": [{"atom": "O", "its_metals_(and_how_many_O_each_has)": "Zn at 1.95 Å (4 O), Zn at 2.07 Å (5 O)", "Bader_charge_e": -0.86}, {"atom": "N", "its_metals_(and_how_many_O_each_has)": "Ga at 1.90 Å (3 O), Zn at 1.93 Å (2 O), In at 2.23 Å (5 O)", "Bader_charge_e": -0.89}], "from_the_chosen_site_Å": 1.26, "film's_change": {"furthest_move": "O by 1.13 Å", "move_over_0.5_Å": "4 O, 2 Zn and 1 In", "bonds_broken": "1 In–O and 3 Zn–O", "bonds_made": "1 In–O and 2 Zn–O"}, "atoms_within_3.5_Å_xyz": "O -0.23 -0.23 0.67; N 0.23 0.23 -0.67; Zn -0.23 -1.20 -1.88; Ga -0.55 1.92 -1.04; Zn 1.23 -0.40 1.96; Zn -1.97 0.39 1.61; In 2.39 0.76 -0.92; O -1.85 2.11 0.16; O 2.65 -0.77 0.64; O -1.05 -2.63 -0.77; In -0.80 -2.94 1.42", "its_own_atoms'_wavenumbers_cm⁻¹": [822, 668, 555, 470, 347, 275], "highest_filled_Kohn–Sham_level,_where_it's_over_the_valence_edge_and_lies_at_the_defect,_from_the_conduction_edge_eV": {"HSE06, relaxed": -1.89}, "formation_energy_eV": {"r²SCAN": 4.58, "HSE06": 4.84, "DD-PBE0": 5.19, "HISS": 5.67, "HSE06, relaxed": 4.83}, "of_which_the_images'_correction_in_r²SCAN_eV": 0.08, "to_add_for_a_free_energy_eV": {"against": "1 bar of N₂ and 0.2 bar of O₂"}}, {"charge": "0", "starting_structures": "10, of which 2 shared their charge with a band, or had no bond to hold it", "its_anions": [{"atom": "N", "its_metals_(and_how_many_O_each_has)": "Zn at 1.81 Å (2 O), Ga at 1.87 Å (3 O), In at 2.12 Å (5 O)", "Bader_charge_e": -1.14, "spin": 0.73}], "atoms_with_at_least_0.1_of_the_hole's_spin": [{"atom": "N", "its_metals_(and_how_many_O_each_has)": "Zn at 1.81 Å (2 O), Ga at 1.87 Å (3 O), In at 2.12 Å (5 O)", "Bader_charge_e": -1.14, "spin": 0.73, "is_the_defect's_own_atom": true}], "from_the_chosen_site_Å": 0.18, "film's_change": {"furthest_move": "O by 1.34 Å", "move_over_0.5_Å": "2 O and 1 Zn", "bonds_broken": "2 Zn–O", "bonds_made": "1 In–O and 1 Zn–O"}, "atoms_within_3.5_Å_xyz": "N 0.00 0.00 0.00; Zn -0.95 -1.45 0.53; Ga -0.95 1.61 0.03; In 2.07 0.40 0.19; O 1.71 1.53 -1.72; O -1.57 1.68 -1.74; O -1.05 -1.20 2.43; O -2.12 1.61 1.38; O 2.10 -1.17 1.84; O -0.01 3.20 0.01; Zn -1.60 0.04 -2.79; O 0.01 -0.89 -3.11; O 2.84 -1.07 -1.17; Zn 0.67 -0.84 3.17; O 1.96 2.11 1.80; Zn 1.74 0.00 -2.97", "formation_energy_eV": {"r²SCAN": 4.33, "HSE06": 4.5, "DD-PBE0": 4.51, "HISS": 4.58, "HSE06, relaxed": 4.49}}, {"charge": "−1", "starting_structures": "21", "it_is": "a nitride ion", "its_anions": [{"atom": "N", "its_metals_(and_how_many_O_each_has)": "Ga at 1.83 Å (3 O), Zn at 1.87 Å (2 O), Zn at 2.02 Å (3 O), In at 2.05 Å (5 O)", "Bader_charge_e": -1.53}], "from_the_chosen_site_Å": 0.44, "film's_change": {"furthest_move": "Zn by 0.71 Å", "move_over_0.5_Å": "1 Zn", "bonds_broken": "1 Zn–O"}, "atoms_within_3.5_Å_xyz": "N 0.00 0.00 0.00; Ga -0.98 1.48 -0.45; Zn -1.06 -1.52 -0.28; Zn 0.32 -0.44 1.94; In 1.97 0.25 -0.53; O -1.30 -1.68 1.68; O 2.04 -1.35 1.24; O -2.34 1.63 0.69; O 1.89 2.16 1.27; O -1.61 1.51 -2.23; O -0.12 3.12 -0.57; O 1.60 1.39 -2.40", "its_own_atoms'_wavenumbers_cm⁻¹": [744, 704, 445], "highest_filled_Kohn–Sham_level,_where_it's_over_the_valence_edge_and_lies_at_the_defect,_from_the_conduction_edge_eV": {"r²SCAN": -0.57, "HSE06": -1.5, "DD-PBE0": -2.24, "HISS": -2.28, "HSE06, relaxed": -1.59}, "formation_energy_eV": {"r²SCAN": 4.17, "HSE06": 3.92, "DD-PBE0": 3.6, "HISS": 3.66, "HSE06, relaxed": 3.88}, "of_which_the_images'_correction_in_r²SCAN_eV": 0.12, "to_add_for_a_free_energy_eV": {"against": "1 bar of N₂ and 0.2 bar of O₂", "100 °C": -0.04}}], "between_the_charges'_forms_in_r²SCAN_Å": {"+1 and 0": 1.4, "+1 and −1": 1.0, "0 and −1": 0.6}, "levels_from_the_conduction_edge_eV": {"(+1/−1)": {"r²SCAN": -0.21, "HSE06": -0.46, "DD-PBE0": -0.79, "HISS": -1.01, "HSE06, relaxed": -0.48}, "(+1/0)": {"r²SCAN": -0.26, "HSE06": -0.34, "DD-PBE0": -0.68, "HISS": -1.09, "HSE06, relaxed": -0.34}, "(0/−1)": {"r²SCAN": -0.16, "HSE06": -0.59, "DD-PBE0": -0.9, "HISS": -0.92, "HSE06, relaxed": -0.62}}, "those_levels_over_the_valence_edge_eV": {"(+1/−1)": {"r²SCAN": 0.68, "HSE06": 1.51, "DD-PBE0": 1.92, "HISS": 1.85, "HSE06, relaxed": 1.59}, "(+1/0)": {"r²SCAN": 0.63, "HSE06": 1.64, "DD-PBE0": 2.03, "HISS": 1.77, "HSE06, relaxed": 1.73}, "(0/−1)": {"r²SCAN": 0.73, "HSE06": 1.38, "DD-PBE0": 1.81, "HISS": 1.94, "HSE06, relaxed": 1.45}}, "correlation_energy_U,_the_second_electron's_level_less_the_first's_eV": {"r²SCAN": 0.1, "HSE06": -0.25, "DD-PBE0": -0.22, "HISS": 0.17, "HSE06, relaxed": -0.28}, "stablest_of_these_charges_at_the_conduction_edge,_before_any_hop": {"r²SCAN": "−1", "HSE06": "−1", "DD-PBE0": "−1", "HISS": "−1", "HSE06, relaxed": "−1"}, "those_methods_agree_on_it": true, "notes": ["Adding this defect and undoing it lowered the cell by 0.73 eV in r²SCAN, so the search began again from the lower cell, in which the chosen O may have moved, and all values are counted from that.", "At charge +1, a lower form was kept from the search before that. Its film's change may include the difference between the two cells."], "note_on_the_runs": "A run of rough relaxations has up to four, with the time of all and the steps of the longest.", "run_times": ["rough r²SCAN relaxations of a search, in our DFT code, 91 runs (162 atoms): 63 to 2,616 s each on 4 vCPUs (AMD EPYC, Intel Xeon).", "relaxations with a learned potential, and not DFT, 6 runs (162 atoms): 5 to 8 s each on one shared H100.", "r²SCAN relaxation and single point, in our DFT code, 7 runs (162 atoms): 141 to 562 s each on 8 vCPUs (AMD EPYC, Intel Xeon).", "single points in HSE06, DD-PBE0, HISS, with the search for lower states, in our DFT code, 5 runs (162 atoms): 42 to 94 s each on one H100.", "HSE06 relaxation and single point, in our DFT code, 5 runs (162 atoms): 22 to 49 s each on one H100.", "r²SCAN force constants by finite differences, in our DFT code, 3 runs (162 atoms): 218 to 468 s each on 8 vCPUs (AMD EPYC).", "the molecule N₂ in each method, with its modes, in our DFT code (2 atoms): 102 s on 8 vCPUs (AMD EPYC).", "the molecule O₂ in each method, in our DFT code (2 atoms): 66 s on one H200.", "rough r²SCAN relaxations of a search, in our DFT code (162 atoms): 50 s on 8 vCPUs (AMD EPYC).", "single points in r²SCAN, HSE06, DD-PBE0, HISS, with the search for lower states, in our DFT code (162 atoms): 142 s on one H100.", "single points in HSE06, with the search for lower states, in our DFT code (162 atoms): 39 s on one H100."]}